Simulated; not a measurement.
{"formula": "ErPt2Sn", "space_group": "P6_3/mmc", "property": "electric field gradients and quadrupole couplings", "method": {"name": "r²SCAN", "program": "our DFT code", "known_error": "These runs use's own PAW data, which differ from the ground state's."}, "notes": ["The gradients are for atoms at rest. Vzz is the tensor's principal value of largest size.", "Spin–orbit coupling is left out, which can move the gradients at and beside Pt and Sn. In our tests it moved some heavy elements' by next to nothing, and Bi's in Bi₂Se₃ by over half.", "We haven't compared a gradient at Pt with measurement, so the known error doesn't cover it.", "In our tests on five metals of lanthanides with 4f in the core, each relaxed in both codes, our DFT code's and VASP's gradients at atoms other than the lanthanide and Pt differed by up to a quarter, and small ones and their asymmetries by more.", "The remaining notes are on the crystal's structure and ground state.", "Er is calculated as trivalent, with its 4f electrons held in the core, so their moment and levels are left out. Its PAW file is pslibrary's, regenerated with an added f projector that was set by agreement with VASP.", "The ground state's values with spin–orbit coupling are our DFT code's without it, plus the changes that VASP finds in r²SCAN, since our DFT code can't add it with our PAW files that hold 4f electrons in the core."], "caution": "Some of these results are doubtful; see the notes after them.", "structure": {"cell": {"a": 4.506, "c": 9.004}, "sites": [["Er", "2c", "1/3", "2/3", 0.25], ["Pt", "4f", "1/3", "2/3", 0.5893], ["Sn", "2a", 0, 0, 0]], "relaxed_in": "r²SCAN", "starting_structure": "a measured one from the Crystallography Open Database"}, "values": {"sites": {"Er": {"Vzz_1e21_V_per_m2": null}, "Pt": {"Vzz_1e21_V_per_m2": -12.2, "asymmetry": 0.0, "Vzz_axis": "along c (towards a neighbouring Pt)"}, "Sn": {"Vzz_1e21_V_per_m2": 19.1, "asymmetry": 0.0}}}, "ground_state": {"method": "r²SCAN", "program": "our DFT code", "energy_above_hull_meV_per_atom": 0, "magnetic_order_without_4f_moments": "none"}, "notes_on_the_results": {"notes": ["In 10²¹ V/m², Vzz comes out as −8.99 (asymmetry 0.00) at Er. That isn't given as a value, since the 4f electrons are frozen as a round shell, which leaves out their own gradient.", "By Löwdin's projections in our DFT code, Pt's d orbitals hold 9.05 electrons, and dxy + dx²−y² − (dxz + dyz)/2 − dz² is −0.08, with z along the axis of Vzz. These counts move charge from anions to cations, so they compare only between sites with like neighbours, and to about 0.03 electron. A positive imbalance makes Vzz more positive, but uneven p orbitals, which aren't counted, often outweigh it.", "The gradient at Pt is what is left of large parts that cancel.", "At Sn, a coarser mesh of k-points may change the gradient by up to a quarter, or by 0.04 × 10²¹ V/m² where it is small."]}, "run_times": {"this_property": ["Our DFT code, r²SCAN single point with electric field gradients (8 atoms, 2,916 k-points): 1.7 min on 4 vCPUs (Intel Xeon).", "Our DFT code, r²SCAN single point with electric field gradients on a coarser k-mesh as a check (8 atoms, 1,372 k-points): 46 s on 4 vCPUs (Intel Xeon).", "Our DFT code, r²SCAN single point (8 atoms, 726 k-points): 21 s on 4 vCPUs (AMD EPYC).", "Together these used 11 vCPU-minutes."]}}